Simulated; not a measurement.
{"material": "CuSn with Zn on 3 of 10 Sn sites", "family": "alloyed compounds of solder joints and wire bonds", "design": {"compound": "CuSn", "pad_additive": "none", "pad_percent": 30, "solder_additive": "Zn", "solder_percent": 30}, "formula": "Cu10Sn7Zn3", "started_from": "a structure of the plain compound from a list of calculated crystals, which a learned potential may have relaxed", "space_group_of_that_start": "P6_3/mmc", "method": "r²SCAN, at 0 K, with the cell and atoms relaxed and without spin–orbit coupling", "check_against_measurements": {"summary": "For plain compounds the change of volume passed its check against diffraction, where differences between two missed by 1.6 percentage points (root mean square, 106 crystals), or 2.1 for those of Fe and Co (19). So did an additive's effect on it in alloys without Fe or Co, missing by 0.8 in 10 series. The heat was compared with calorimetry on 52 crystals, and on 11 additions, whose effects it missed by 3.7 kJ for each mole of atoms, against a bar of 2.5, and the energy above rivals is unchecked.", "properties": {"change of volume": {"bar": "missed, with an error in an additive's effect of 1.01 percentage points in alloys with Fe or Co, the only ones that missed, against a bar of 1 and 1.7 for predicting no change", "least_change_taken_as_resolved": "2.2 percentage points"}, "heat of reaction": {"bar": "missed, with an error in a change of 11 kJ for each mole of atoms, against a bar of 8 and 27 for predicting no change", "least_change_taken_as_resolved": "11.1 kJ/mol of atoms"}}}, "warnings": "The compound is in the lowest of the ordered structures that were tried, which isn't always the one that is known, and it may form only when hot or under pressure. Most measured compounds of Cu, Ni, Fe and Co give out more heat than is calculated, so a positive heat needn't mean that one doesn't form. The rivals are the elements and a list of binary compounds, calculated in the same way, with no solid solutions or ternary compounds. Phonons aren't tested.", "volume_change_on_forming_from_the_solid_elements_percent": -0.75, "heat_of_formation_kJ_per_mole_of_atoms": 2.1, "energy_above_its_rivals_kJ_per_mole_of_atoms": 8.73, "rivals_lowest_mixture_by_shares_of_the_atoms": {"CuSn": 0.7, "CuZn": 0.3}, "largest_move_of_an_atom_on_relaxing_angstrom": 0.28, "largest_strain_of_the_cells_shape_percent": 4.4, "passes_the_test_of_stability": false, "test_of_stability": "On relaxing, no atom moves by over 0.6 Å and the cell's shape strains by at most 12%. The crystal also lies at most 5 kJ for each mole of atoms above its rivals, or, if the compound without additives already lies above its own rivals, at most 5 kJ more than that.", "volume_cubic_angstrom_per_atom": 17.4, "density_g_per_cm3": 7.933, "structure_before_relaxing": {"cell_angstrom": [[6.3282, 0.0, 0.0], [0.0, 6.9649, 0.0], [-0.0599, -3.4825, 7.7624]], "symbols": ["Cu", "Cu", "Sn", "Sn", "Cu", "Cu", "Sn", "Sn", "Cu", "Cu", "Sn", "Zn", "Cu", "Cu", "Sn", "Zn", "Cu", "Cu", "Zn", "Sn"], "fractional_positions": [[0.2, 0.4, 0.8], [0.5, 0.5, 0.0], [0.55, 0.51667, 0.7], [0.85, 0.28333, 0.9], [0.4, 0.8, 0.6], [0.7, 0.9, 0.8], [0.75, 0.91667, 0.5], [0.05, 0.68333, 0.7], [0.0, 0.0, 0.0], [0.3, 0.1, 0.2], [0.35, 0.11667, 0.9], [0.65, 0.88333, 0.1], [0.6, 0.2, 0.4], [0.9, 0.3, 0.6], [0.95, 0.31667, 0.3], [0.25, 0.08333, 0.5], [0.8, 0.6, 0.2], [0.1, 0.7, 0.4], [0.15, 0.71667, 0.1], [0.45, 0.48333, 0.3]]}, "structure_after_relaxing": {"cell_angstrom": [[6.4805, -0.0915, 0.0232], [-0.1154, 6.7746, 0.1509], [0.0263, -3.2363, 7.8565]], "symbols": ["Cu", "Cu", "Sn", "Sn", "Cu", "Cu", "Sn", "Sn", "Cu", "Cu", "Sn", "Zn", "Cu", "Cu", "Sn", "Zn", "Cu", "Cu", "Zn", "Sn"], "fractional_positions": [[0.20157, 0.39245, 0.8012], [0.50548, 0.50737, -0.00042], [0.54805, 0.50562, 0.69398], [0.85136, 0.28455, 0.90702], [0.40046, 0.81445, 0.59662], [0.69748, 0.89549, 0.80592], [0.7563, 0.91089, 0.48809], [0.05082, 0.69367, 0.70551], [-0.01399, -0.02933, 0.01427], [0.29336, 0.08347, 0.20717], [0.34879, 0.10104, 0.90391], [0.62529, 0.89637, 0.11075], [0.59059, 0.20175, 0.39818], [0.90524, 0.29975, 0.59727], [0.9544, 0.31007, 0.29183], [0.24545, 0.10088, 0.50639], [0.81634, 0.61814, 0.18584], [0.10437, 0.71671, 0.39441], [0.1753, 0.69971, 0.09297], [0.44339, 0.49671, 0.29899]]}, "additives_sites": "One ordered arrangement, the lowest that the learned potential PET-MAD found on relaxing candidates. It also gave the starting volume.", "unused_percentage": "Where the design's additive is \"none\", nothing is added, and the percentage beside it has no effect.", "run_times": ["search of arrangements with the learned potential PET-MAD (20 atoms): 63 s on 16 vCPUs (AMD EPYC).", "r²SCAN relaxation of the cell, 2 runs (20 atoms): 2,608 to 4,884 s each on 16 vCPUs (AMD EPYC, Intel Xeon).", "r²SCAN bands in the DFT code (20 atoms): 285 s on 16 vCPUs (Intel Xeon)."]}